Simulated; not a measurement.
{"formula": "MoNi4Pt3", "space_group": "I4/mmm", "property": "altermagnetism and spin splitting", "method": {"name": "r²SCAN", "program": "The DFT code and BoltzTraP2 26.3.1", "known_error": "Its classing of a given order agreed with a second analysis for all 137 antiferromagnets in our tests, and r²SCAN overstated the largest splitting by 40% in the one metal that we set against photoemission (Yang et al., arXiv:2405.12575)."}, "notes": ["In the calculated order, spins are opposed in all of the Ni–Ni pairs at 2.70 Å and in none at 3.46 Å. The real crystal's pattern can be another."], "caution": "The crystal's structure or ground state is in some doubt; see the notes after the results.", "values": {"is_altermagnet": true, "largest_spin_moment_within_a_sphere_μB": 0.34, "wave_type": "d", "mean_splitting_in_the_top_1_eV_of_filled_states_eV": 0.054, "mean_splitting_in_the_bottom_1_eV_of_empty_states_eV": 0.076, "largest_splitting_in_those_filled_states_eV": 0.646, "largest_spin_polarisation_of_a_current_percent": null, "is_clearly_below_other_sorts_of_order": false, "best_other_order_less_best_altermagnet_meV_per_magnetic_atom": 0.2}, "structure": {"cell": {"a": 3.815, "c": 14.198}, "sites": [["Mo", "2a", 0, 0, 0], ["Ni", "8g", 0, 0.5, 0.1217], ["Pt", "2b", 0, 0, 0.5], ["Pt", "4e", 0, 0, 0.2524]], "relaxed_in": "r²SCAN", "starting_structure": "a calculated one from the Alexandria database"}, "ground_state": {"method": "r²SCAN", "program": "dft", "energy_above_hull_meV_per_atom": 84, "magnetic_order": "antiferromagnetic", "kind_of_order_is_decided_in_this_method": false}, "notes_on_the_results": {"notes": ["It is an altermagnet, of d-wave type. No translation or inversion takes one spin's atoms to the other's, but a fourfold rotation does. So the two spins' bands are split, with a sign that changes across two surfaces through Γ. Of the orders that were searched, the best that isn't an altermagnet lies within 4 meV per Ni of it, which is too close to rank. An order that alternates from cell to cell is no altermagnet. For each of the 3 distinct ways to double the cell, the one that is most like this order was also run, with no atom moved from this order's own relaxed structure. The lowest of those, which alternates across the (001) planes, lies within 4 meV per Ni of it, which is too close to rank. The energy that is given for the best other order counts the lowest of the doubled cells too.", "The splittings leave out spin–orbit coupling, and are between each band and the same band of the other spin at its k-point. A mean splitting is over a mesh of 1,009 k-points that is skewed to keep off the planes where symmetry allows no splitting. The largest splitting found in the top 1 eV of the filled states is 0.65 eV, between −0.53 and +0.11 eV from the Fermi level, at a point near k = (0.41, 0.03, 0.03). Bands are paired in order of energy, which understates a splitting where they cross. By BoltzTraP2, at 300 K and with one relaxation time for both spins, a current is polarised by 5% at most, which is less than the k-mesh resolves. Here k is in the reciprocal axes of the conventional cell.", "The remaining notes are on the crystal's structure and ground state.", "The magnetic order is undecided, since the lowest states are too close to rank with confidence. DFT often gives a metal weak moments that the real one lacks, so this one's may not be real."]}, "run_times": {"this_property": ["r²SCAN single point with band energies (8 atoms, 972 k-points, bands at 504 k-points, spin-polarised): 34 s on 16 vCPUs (AMD EPYC).", "BoltzTraP2, band interpolation and Boltzmann transport for one spin (8 atoms, 10 bands, 322 irreducible k-points): 3 s on 16 vCPUs (AMD EPYC).", "r²SCAN single point (8 atoms, 576 k-points, spin-polarised): 30 s on 4 vCPUs (Intel Xeon).", "r²SCAN single point, 6 runs (16 atoms, 288 k-points, spin-polarised): 15 s to 4.9 min each on 16 vCPUs (AMD EPYC), summing to 13 min.", "Together these used 3.6 vCPU-hours."]}}